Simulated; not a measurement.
{"formula": "HfZr4N", "space_group": "C2/c", "property": "vacancy", "of": {"defect": "N vacancy", "charge": 0}, "method": {"name": "r²SCAN supercell, relaxed in a fixed cell", "program": "dft", "known_error": "In 25 pure metals the vacancy's energy was 0.3 eV from the measured one on average and up to 1.1 eV off; no alloy or metallic compound was checked, and of magnetic compounds only two oxides, whose O vacancies were 0.3 and 0.9 eV too high."}, "notes": ["It is in a supercell of 72 atoms that repeats every 11.8 Å.", "In the compound the chemical potential of N is at most its element's, and wherever it is lower, the vacancy costs less by as much.", "The values leave out spin–orbit coupling."], "values": {"formation_energy_with_its_atom_put_in_its_element_eV": 4.03, "the_same_with_no_atom_moved_eV": 4.15, "element_as": "N₂ molecules", "change_of_net_moment_muB": 0.0}, "structure": {"cell": {"a": 14.256, "b": 5.655, "c": 6.122, "beta": 104.21}, "sites": [["Hf", "4e", 0, 0.0834, 0.25], ["Zr", "8f", 0.1019, 0.4111, 0.952], ["Zr", "8f", 0.2033, 0.0747, 0.6575], ["N", "4c", 0.25, 0.25, 0]], "relaxed_in": "r²SCAN", "starting_structure": "a calculated one from the Alexandria database"}, "ground_state": {"method": "r²SCAN", "program": "dft", "energy_above_hull_meV_per_atom": 34, "magnetic_order": "none"}, "notes_on_the_results": {"notes": ["Relaxing moves the nearest atoms: 6 Zr by 0.04 Å outwards on average.", "A learned potential (PET-OMat) gave DFT its first guess, and found no other low minimum by pushing the atoms around this vacancy."]}, "run_times": {"this_property": ["The learned potential PET-OMat, relaxations of a supercell with a vacancy (71 atoms, 1 defect position): 26 s on 16 vCPUs (Intel Xeon).", "r²SCAN relaxation in a fixed cell, 2 runs (12 k-points, 4 steps): 92 s (72 atoms) and 1.9 min (71 atoms) on 16 vCPUs (Intel Xeon).", "r²SCAN single point, 5 runs: from 48 s (71 atoms, 12 k-points) to 5.1 min (71 atoms, 100 k-points) on 16 vCPUs (Intel Xeon), summing to 14 min.", "r²SCAN single point (12 atoms, 72 k-points): 18 s on 4 vCPUs (Intel Xeon).", "Together these used 4.8 vCPU-hours.", "Its runs, timed or not, include those on the perfect crystal, but not any shared ones behind its element's energy."]}}